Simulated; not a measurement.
{"material": "AlN with Gd on 8.33% of the cation sites, as a (0001) film at -1% biaxial strain", "series": ["AlN with 4 X on cation sites, in a cell of 48 formula units, as a film at -1% strain: the element X changes", "AlN with 4 Gd on cation sites, in a cell of 48 formula units, as a film: the strain changes", "AlN with n Gd on cation sites, in a cell of 48 formula units, as a film at -1% strain: the number n changes"], "method": "Plane-wave PAW DFT in our DFT code, with static nuclei, in a neutral periodic cell of 48 formula units, Al44Gd4N48. Structures were searched with the learned potential PET-MAD, which also proposed the steps, and relaxed on r²SCAN+rVV10's forces at the k-point (¼, ¼, ¼). Values in r²SCAN, PBEsol and LDA are each relaxed again in that functional, on its own lattice, and HSE06's are single points on the r²SCAN+rVV10 structures. Energies, gaps and charges are taken on four k-points that include Γ, after a search for lower electronic states, which also tries spin in the main method, and in the others if the gap is narrow. A gap is between the last filled and the first empty level there, a defect's included. The smooth cutoff is centred at 570 eV, or 510 eV in HSE06. The film is a bulk cell with no surfaces, whose plane is held at this strain from the same composition's stress-free wurtzite phase (positive is tensile). Its height is free. The cations are in one fixed quasi-random arrangement. The 4f shell of Gd is held in the core. Coordinations are Hoppe's effective ones, with their weighted bond lengths. The dopants' and vacancies' sites aren't searched again in the reversed state, so it can differ in energy. Uniform reversal is a climbing elastic band on which the columns of atoms along c are held in step. The atoms are otherwise free. A barrier is its top over the starting state. That top wasn't tested for a second unstable direction, so a lower way may lie beside it. The polarisation is half the charge that a reversal moves along c, by Berry phases. Those phases, and the images' and the reversed state's energies, are at (¼, ¼, ¼). The steepest slope is the field along c at which the band's own path would run downhill throughout. Nothing is relaxed in a field, so it only estimates the intrinsic coercive field. Real films switch by nuclei and moving walls, at lower fields. The free path holds no atoms, and its barrier depends on the cell's size. It was searched with PET-MAD, on which its way between the saddles rests. The other methods have only the saddle that is highest in the main one.", "known_errors": ["The checks against measurements give mean differences, for r²SCAN+rVV10 unless another method is named. Our marks were set beforehand. A value's is in brackets, and changes between compositions or stresses have to be within 50% of their size, with 80% going the right way.", "The polarisation, against the remanent one of AlScN, AlBN, AlYN, AlGdN, GaScN and ZnMgO films: 7% off on 15 values (mark 10%); the changes are 37% off; 6 of 6 go the right way. This met our marks.", "The steepest slope of a uniform reversal's energy against its polarisation, in stress-free cells, against alloy films' coercive fields: 4.0 times as large on 9 values (mark 50%). This missed our marks. In clamped AlScN it's 6 times. Films switch by nuclei and moving walls.", "That slope's relative changes, against those of coercive fields: the changes are 39% off; 12 of 14 go the right way. This met our marks.", "Barriers have no measured values. Other dopants weren't checked, nor the effects of vacancies.", "VASP's r²SCAN+rVV10 differs by 1% on 6 barriers (of 228 meV per formula unit on average).", "In undoped crystals, on 24 barriers (of 409 meV per formula unit on average), the differences from the RPA are 3% for r²SCAN+rVV10, 4% for r²SCAN, 8% for PBEsol, 4% for LDA and 2% for HSE06.", "The free path is searched twice, the second time harder, and the lower sound one is kept. ", "Our DFT code warns that the Berry phases' mesh is coarse, but 2×2×4 k-points changed 7 polarisations by 0.2% at most.", "Another quasi-random arrangement of the dopants changed 12 uniform barriers by 4% on average, and 19 meV per formula unit at most."], "starting_state": {"r²SCAN+rVV10": {"a_A": 3.137, "c_A": 5.069, "c_over_a": 1.616, "mean_u": 0.3807, "least_and_most_buckling_of_a_column_A": [0.42, 0.68], "volume_per_cation_site_A3": 21.6, "by_element": {"Al": {"coordination": 4.0, "bond_A": 1.891, "bader_charge_e": 2.5}, "Gd": {"coordination": 4.0, "bond_A": 2.207, "bader_charge_e": 1.86}, "N": {"coordination": 3.8, "bond_A": 1.898, "bader_charge_e": -2.44}}, "mean_stress_in_the_plane_GPa": -4.3}, "gap_eV": {"r²SCAN+rVV10": 4.13, "HSE06": 4.9}}, "uniform_reversal": {"by the layered hexagonal structure": {"motion": "Each buckled layer flattens, and buckles the other way.", "barrier_meV_per_formula_unit": {"r²SCAN+rVV10": 500.6, "r²SCAN": 501.8, "PBEsol": 459.1, "LDA": 472.1, "HSE06": 494.9}, "polarisation_uC_per_cm2": {"r²SCAN+rVV10": 132.3, "r²SCAN": 132.0, "PBEsol": 131.3, "LDA": 133.5}, "steepest_slope_as_a_field_there_and_back_MV_per_cm": {"r²SCAN+rVV10": [40.4, 40.3], "r²SCAN": [40.6, 40.5], "PBEsol": [37.1, 37.0], "LDA": [38.6, 38.5]}, "reversed_state's_energy_meV_per_formula_unit": {"r²SCAN+rVV10": 0.8, "r²SCAN": 0.8, "PBEsol": 0.6, "LDA": 0.7}, "r²SCAN+rVV10": {"anions'_mean_travel_against_the_cations_A": 1.209, "effective_charge_of_an_anion_over_that_travel_e": -2.95, "images": {"charge_switched_uC_per_cm2": [0.0, 6.9, 19.7, 40.2, 67.8, 99.4, 132.3, 164.9, 196.2, 224.1, 244.9, 257.7, 264.6], "energy_meV_per_formula_unit": [0.0, 19.6, 80.8, 188.1, 331.8, 454.1, 500.6, 455.0, 334.7, 190.7, 81.6, 20.4, 0.8], "largest_force_left_eV_per_A": 0.06}}, "top": {"r²SCAN+rVV10": {"a_A": 3.137, "c_A": 4.634, "c_over_a": 1.477, "mean_u": 0.5, "least_and_most_buckling_of_a_column_A": [-0.01, 0.01], "volume_per_cation_site_A3": 19.74, "by_element": {"Al": {"coordination": 3.3, "bond_A": 1.805, "bader_charge_e": 2.52}, "Gd": {"coordination": 4.2, "bond_A": 2.156, "bader_charge_e": 1.83}, "N": {"coordination": 3.1, "bond_A": 1.808, "bader_charge_e": -2.46}}, "mean_stress_in_the_plane_GPa": -36.3}, "gap_eV": {"r²SCAN+rVV10": 2.96, "HSE06": 3.66}}}}, "lowest_free_path_found": {"search": "PET-MAD relaxed 10 paths, towards 1 reversed state. The one that was kept, by its r²SCAN+rVV10 top, began as the route by the layered hexagonal structure, taken by single columns. It has 22 high summits in PET-MAD, of which r²SCAN+rVV10 refined 1.", "barrier_meV_per_formula_unit": {"r²SCAN+rVV10": 72.0, "r²SCAN": 67.5, "PBEsol": 72.3, "LDA": 75.7, "HSE06": 67.9}, "r²SCAN+rVV10": {"barrier_eV_per_cell": 3.46, "barrier_over_the_lowest_uniform_one": 0.14, "columns_at_the_top": {"under a fifth of the way": 10, "on their way": 1, "over four fifths of the way": 13}}, "top": {"r²SCAN+rVV10": {"a_A": 3.137, "c_A": 5.187, "c_over_a": 1.654, "mean_u": 0.5137, "least_and_most_buckling_of_a_column_A": [-0.72, 0.72], "volume_per_cation_site_A3": 22.1, "by_element": {"Al": {"coordination": 3.9, "bond_A": 1.885, "bader_charge_e": 2.5}, "Gd": {"coordination": 4.0, "bond_A": 2.219, "bader_charge_e": 1.88}, "N": {"coordination": 3.7, "bond_A": 1.891, "bader_charge_e": -2.44}}, "mean_stress_in_the_plane_GPa": -4.1}, "gap_eV": {"r²SCAN+rVV10": 3.7, "HSE06": 4.44}}}, "changes": {"from": "AlN with Gd on 8.33% of the cation sites, as a (0001) film at 0% biaxial strain", "the barrier to uniform reversal by the layered hexagonal structure, in meV per formula unit": {"r²SCAN+rVV10": 75.9, "r²SCAN": 73.6, "PBEsol": 75.5, "LDA": 79.2, "HSE06": 74.4, "methods_agree_on_the_sign": "yes"}, "the barrier on the lowest free path found, in meV per formula unit": {"r²SCAN+rVV10": 0.3, "r²SCAN": -0.9, "PBEsol": 1.7, "LDA": 2.3, "HSE06": -0.4, "methods_agree_on_the_sign": "too close to tell"}, "the polarisation that reverses by the layered hexagonal structure, in μC/cm²": {"r²SCAN+rVV10": 5.0, "r²SCAN": 4.9, "PBEsol": 5.1, "LDA": 5.3, "methods_agree_on_the_sign": "yes"}}, "r²SCAN+rVV10_structure_at_the_top_by_the_layered_hexagonal_structure": {"cell_A": [[9.411, 0.0, 0.0], [0.0, 10.867, 0.0], [0.0, 0.0, 9.267]], "fractional_positions": {"Al": "0.9992 0.0024 0.9732; 0.1649 0.2514 0.9721; 0.0036 0.1684 0.2124; 0.1625 0.4190 0.2028; 0.9909 0.0033 0.4671; 0.1596 0.2516 0.4666; 0.0003 0.1687 0.7274; 0.1599 0.4156 0.7335; 0.9977 0.5000 0.9648; 0.1615 0.7505 0.9682; 0.0035 0.6650 0.2135; 0.1616 0.9137 0.2070; 0.9894 0.4994 0.4764; 0.1556 0.7507 0.4731; 0.0001 0.6636 0.7294; 0.1588 0.9166 0.7327; 0.3302 0.9988 0.9711; 0.5023 0.2447 0.9847; 0.3282 0.1687 0.2023; 0.5004 0.4100 0.2121; 0.5085 0.2448 0.4503; 0.3280 0.1609 0.7385; 0.3324 0.5012 0.9696; 0.5004 0.7526 0.9564; 0.3281 0.6709 0.1982; 0.4980 0.9239 0.2052; 0.5056 0.7531 0.4904; 0.3271 0.6759 0.7405; 0.5027 0.9205 0.7368; 0.6705 0.9987 0.9680; 0.8343 0.2476 0.9754; 0.6711 0.1629 0.2111; 0.8389 0.4101 0.2081; 0.6769 0.0007 0.4739; 0.8347 0.2489 0.4634; 0.6739 0.1580 0.7273; 0.8385 0.4121 0.7323; 0.6699 0.4981 0.9700; 0.8357 0.7518 0.9594; 0.8385 0.9227 0.2156; 0.6784 0.4980 0.4703; 0.8380 0.7528 0.4878; 0.6713 0.6705 0.7266; 0.8392 0.9184 0.7275", "Gd": "0.3314 0.9987 0.4701; 0.5014 0.4065 0.7169; 0.3286 0.5063 0.4646; 0.6666 0.6709 0.2242", "N": "0.0017 0.0058 0.2105; 0.1654 0.2536 0.2068; 0.9996 0.1655 0.4719; 0.1391 0.4095 0.4638; 0.0003 0.0046 0.7299; 0.1676 0.2509 0.7317; 0.0000 0.1680 0.9678; 0.1653 0.4180 0.9739; 0.9970 0.5015 0.2103; 0.1639 0.7479 0.2065; 0.9979 0.6613 0.4803; 0.1360 0.9079 0.4642; 0.9983 0.4981 0.7308; 0.1599 0.7538 0.7348; 0.9970 0.6651 0.9626; 0.1636 0.9168 0.9762; 0.3285 0.0028 0.2085; 0.4999 0.2426 0.2086; 0.3324 0.1949 0.4669; 0.5257 0.4069 0.4537; 0.3272 0.9945 0.7331; 0.5019 0.2150 0.7245; 0.3312 0.1664 0.9735; 0.4985 0.4132 0.9743; 0.3343 0.5022 0.2057; 0.4753 0.7656 0.2124; 0.3313 0.7003 0.4763; 0.5280 0.9103 0.4792; 0.3106 0.5129 0.7302; 0.5009 0.7511 0.7342; 0.3322 0.6692 0.9641; 0.5001 0.9202 0.9626; 0.6684 0.9969 0.2090; 0.8373 0.2459 0.2189; 0.6720 0.1625 0.4595; 0.8340 0.4121 0.4710; 0.6732 0.9954 0.7332; 0.8322 0.2479 0.7200; 0.6703 0.1649 0.9789; 0.8360 0.4117 0.9693; 0.6700 0.4777 0.2027; 0.8596 0.7641 0.2267; 0.6691 0.6636 0.4859; 0.8346 0.9169 0.4759; 0.6893 0.5091 0.7362; 0.8376 0.7533 0.7199; 0.6684 0.6688 0.9639; 0.8363 0.9160 0.9674"}}, "run_times": ["one route's r²SCAN+rVV10 relaxations and elastic bands in our DFT code, with starts and steps from PET-MAD (96 atoms): 802 s on 8 vCPUs (AMD EPYC).", "a search for paths with PET-MAD, and its r²SCAN+rVV10 saddles in our DFT code, 2 runs (96 atoms): 2,941 to 8,820 s each on 16 vCPUs (Intel Xeon).", "r²SCAN+rVV10 single points in our DFT code, with a search for lower electronic states and Bader charges (96 atoms): 405 s on 8 vCPUs (AMD EPYC).", "the phases, bands and saddle relaxed again in r²SCAN, in our DFT code, with steps from PET-MAD (96 atoms): 645 s on 8 vCPUs (AMD EPYC).", "r²SCAN single points in our DFT code, with a search for lower electronic states (96 atoms): 163 s on 8 vCPUs (AMD EPYC).", "the phases, bands and saddle relaxed again in PBEsol, in our DFT code, with steps from PET-MAD (96 atoms): 394 s on 8 vCPUs (AMD EPYC).", "PBEsol single points in our DFT code, with a search for lower electronic states (96 atoms): 68 s on 8 vCPUs (AMD EPYC).", "the phases, bands and saddle relaxed again in LDA, in our DFT code, with steps from PET-MAD (96 atoms): 605 s on 8 vCPUs (AMD EPYC).", "LDA single points in our DFT code, with a search for lower electronic states (96 atoms): 96 s on 8 vCPUs (Intel Xeon).", "HSE06 single points in our DFT code, with a search for lower electronic states (96 atoms): 23 s on one H100.", "r²SCAN+rVV10 single points in our DFT code, with a search for lower electronic states and Berry phases (96 atoms): 222 s on 8 vCPUs (AMD EPYC).", "r²SCAN single points in our DFT code, with a search for lower electronic states and Berry phases (96 atoms): 303 s on 8 vCPUs (AMD EPYC).", "PBEsol single points in our DFT code, with a search for lower electronic states and Berry phases (96 atoms): 241 s on 8 vCPUs (AMD EPYC).", "LDA single points in our DFT code, with a search for lower electronic states and Berry phases (96 atoms): 150 s on 8 vCPUs (AMD EPYC)."]}